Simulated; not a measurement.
{"formula": "BaCaF4", "space_group": "P4/mmm", "property": "elastic stiffness", "method": {"name": "r²SCAN, from the stresses under strains of about 1% with the atoms relaxed, at 0 K", "program": "dft", "known_error": "In our tests of r²SCAN on semiconductors and insulators without moments, the bulk modulus was typically 6% from the measured one (167 crystals), and the shear modulus 4%, mostly too high (57)."}, "notes": ["The constants are the independent ones, in Voigt's notation, with x along a and y in the plane of a and b.", "The first three moduli are a polycrystal's, as Hill's means of Reuss's and Voigt's bounds, and they give the sound speeds and the Debye temperature. The hydrostatic bulk modulus is a single crystal's, in the limit of zero pressure. The minimum conductivity is Cahill's estimate of what vibrations alone would carry in the same solid fully disordered, at high temperature, and isn't the crystal's.", "An elastically stable crystal can still have unstable vibrations.", "The remaining notes are on the crystal's structure and ground state.", "The gap of a halide in r²SCAN is typically 25 to 35% too narrow, by our tests."], "values": {"bulk_modulus_GPa": 71.5, "shear_modulus_GPa": 30.5, "young_modulus_GPa": 80.2, "poisson_ratio": 0.31, "elastically_stable": true, "elastic_constants_GPa": {"C11": 107, "C12": 48.9, "C13": 48.8, "C33": 141, "C44": 24.5, "C66": 37.9}, "density_g_per_cm3": 4.25, "hydrostatic_bulk_modulus_GPa": 70.9, "bulk_modulus_bounds_GPa": [70.9, 72.0], "shear_modulus_bounds_GPa": [29.8, 31.3], "universal_anisotropy_index": 0.27, "bulk_over_shear_modulus": 2.34, "young_moduli_along_x_y_z_GPa": [78.6, 78.6, 111], "linear_compressibilities_along_x_y_z_per_TPa": [5.36, 5.36, 3.37], "longitudinal_sound_speed_km_per_s": 5.14, "transverse_sound_speed_km_per_s": 2.68, "mean_sound_speed_km_per_s": 3.0, "debye_temperature_K": 351, "minimum_lattice_thermal_conductivity_W_per_m_K": 0.9}, "structure": {"cell": {"a": 4.072, "c": 5.965}, "sites": [["Ba", "1a", 0, 0, 0], ["Ca", "1d", 0.5, 0.5, 0.5], ["F", "4i", 0, 0.5, 0.2772]], "relaxed_in": "r²SCAN", "starting_structure": "a calculated one from the Alexandria database"}, "ground_state": {"method": "r²SCAN", "program": "dft", "energy_above_hull_meV_per_atom": 63, "magnetic_order": "none"}, "run_times": {"this_property": ["r²SCAN relaxation in a fixed cell for the elastic constants, 5 runs (6 atoms, 245 k-points): from 7 s (1 step) to 19 s (3 steps) on 4 vCPUs (AMD EPYC), summing to 60 s."]}}